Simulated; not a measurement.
{"formula": "YCu2Sn2", "space_group": "P4/nmm", "property": "surface energy and work function", "of": {"face": "(1 0 2)", "termination": "Cu, with Y at 0.64 Å beneath it as cut"}, "method": {"name": "r²SCAN on a slab", "program": "dft", "known_error": "In our r²SCAN tests, work functions were 0.2 eV too low on average and up to 0.7 (37 faces of 16 crystals), and five elements' mean surface energies within 21% of measurement; compounds' are untested."}, "notes": ["The surface stress is rough: in our test on one face of a metal, it went from 0.8 to 1.9 N/m with the mesh and the thickness.", "The cut parts a slightly buckled plane of atoms, and a face that ends in the whole plane can have very different values.", "The cut breaks 16.7 Y–Cu (3.33 to 3.35 Å), 13.3 Cu–Sn (2.58 to 2.64 Å), 10.0 Y–Sn (3.27 to 3.58 Å), 3.3 Cu–Cu (3.07 Å) and 3.3 Sn–Sn (3.07 Å) bonds per nm², for the two new faces together.", "The slab is bare and stoichiometric. A learned potential (PET-OMat) chose its cut and starting positions, from which r²SCAN relaxed it, with its middle held. A reconstruction may have been missed, and no other thickness was tried.", "The values leave out spin–orbit coupling.", "The remaining notes are on the crystal's structure and ground state.", "r²SCAN puts grey tin, the reference for Sn, about 0.1 eV per atom too far below white tin, the metal (against the real difference in Mehl et al., arXiv:2010.07168). So a metal's formation energy can be about 0.1 eV too high for each Sn atom, as our fit to measured intermetallics also finds, with a wide scatter. That changes its energy above the hull only where elemental Sn is a competing phase."], "caution": "Some of these results are doubtful; see the notes after them.", "values": {"surface_energy_J_per_m2": 0.85, "work_function_eV": 4.2, "tensile_surface_stress_averaged_over_directions_N_per_m": 1.0, "outer_atoms_move_out_from_slab_middle_A": {"Cu": -0.87}}, "structure": {"origin_choice": 2, "cell": {"a": 4.342, "c": 10.741}, "sites": [["Y", "2c", 0.25, 0.25, 0.235], ["Cu", "2a", 0.75, 0.25, 0], ["Cu", "2c", 0.25, 0.25, 0.6394], ["Sn", "2b", 0.75, 0.25, 0.5], ["Sn", "2c", 0.25, 0.25, 0.8703]], "relaxed_in": "r²SCAN", "starting_structure": "a calculated one from the Materials Project", "slab": {"atoms": 40, "thickness_A": 13.5, "surface_cell": {"a": 4.34, "b": 13.81, "gamma": 90.0}}}, "ground_state": {"method": "r²SCAN", "program": "dft", "energy_above_hull_meV_per_atom": 48, "magnetic_order": "none"}, "notes_on_the_results": {"notes": ["Relaxing forms new Cu–Cu bonds of 2.73 Å in place of severed ones.", "It moves Cu atoms by up to 1.1 Å, so the values are of a face that has rearranged, and may no longer end as it was cut.", "The remaining notes are on the crystal's structure and ground state.", "Learned potentials relaxed some other structures of this formula and put them higher, and DFT didn't calculate them, so one may still be lower."]}, "run_times": {"this_property": ["The learned potential PET-OMat, first guess at the structure, which DFT may not use (10 atoms): 8 s on 4 vCPUs (AMD EPYC).", "The learned potential PET-OMat, screening and relaxations of candidate slabs, 3 runs (at most 112 atoms): from 35 s (1 face) to 4.9 min (13 faces) on 16 vCPUs, summing to 6.2 min.", "r²SCAN relaxation in a fixed cell (40 atoms, 27 k-points, cell with vacuum, 5 steps): 63 s on 16 vCPUs (AMD EPYC).", "r²SCAN single point, 2 runs: 88 s (10 atoms, 1,040 k-points) and 3.8 min (40 atoms, 52 k-points, cell with vacuum) on 4 vCPUs (Intel Xeon 6975P-C).", "r²SCAN relaxation in a fixed cell, 2 runs (cell with vacuum): 14 s (10 atoms, 81 k-points, 3 steps) and 55 s (30 atoms, 36 k-points, 6 steps) on 16 vCPUs (AMD EPYC).", "r²SCAN single point (10 atoms, 169 k-points, cell with vacuum): 45 s on 4 vCPUs (AMD EPYC).", "r²SCAN single point, 3 runs: from 12 s (10 atoms, 1,183 k-points) to 41 s (30 atoms, 78 k-points, cell with vacuum) on 16 vCPUs (AMD EPYC), summing to 73 s.", "Together these used 3.0 vCPU-hours.", "These runs were for 3 cuts of its faces together."]}}